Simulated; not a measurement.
{"formula": "Ba2CuAg", "space_group": "Pmc2_1", "property": "electric field gradients and quadrupole couplings", "method": {"name": "r²SCAN", "program": "dft", "known_error": "In our tests on 74 crystals, 83 quadrupole couplings of various elements lay typically 10% from the measured ones, and within 25% four times in five, though small ones can be far off."}, "notes": ["The gradients are for atoms at rest. Vzz is the tensor's principal value of largest size. A coupling is the size of eQVzz/h, for the isotope's tabulated quadrupole moment Q (Stone, IAEA, INDC(NDS)-0833, 2021). A site's number counts its element's sites in the structure's order."], "caution": "Some of these results are doubtful; see the notes after them.", "values": {"sites": {"Ba1": {"Vzz_1e21_V_per_m2": -6.29, "asymmetry": 0.91, "isotope": "137Ba", "quadrupole_coupling_size_MHz": 35.9, "highest_NQR_line_MHz": 20.3}, "Ba2": {"Vzz_1e21_V_per_m2": -6.81, "asymmetry": 0.84, "isotope": "137Ba", "quadrupole_coupling_size_MHz": 38.8, "highest_NQR_line_MHz": 21.6}, "Cu": {"Vzz_1e21_V_per_m2": 3.33, "asymmetry": 0.87, "Vzz_axis": "at 89° to its shortest bond (to Ag)", "isotope": "63Cu", "quadrupole_coupling_size_MHz": 17.7, "highest_NQR_line_MHz": 9.89}, "Ag": {"Vzz_1e21_V_per_m2": 7.28, "asymmetry": 0.9}}}, "structure": {"cell": {"a": 4.772, "b": 6.549, "c": 8.737}, "sites": [["Ba", "2a", 0, 0.1277, 0], ["Ba", "2b", 0.5, 0.3781, 0.3605], ["Cu", "2a", 0, 0.3435, 0.6493], ["Ag", "2b", 0.5, 0.1504, 0.708]], "relaxed_in": "r²SCAN", "starting_structure": "a calculated one from the Open Quantum Materials Database"}, "ground_state": {"method": "r²SCAN", "program": "dft", "energy_above_hull_meV_per_atom": 42, "magnetic_order": "none"}, "notes_on_the_results": {"notes": ["By Löwdin's projections, Cu's d orbitals hold 9.81 electrons, and dxy + dx²−y² − (dxz + dyz)/2 − dz² is 0.00, with z along the axis of Vzz. These counts move charge from anions to cations, so they compare only between sites with like neighbours, and to about 0.03 electron. A positive imbalance makes Vzz more positive, but uneven p orbitals, which aren't counted, often outweigh it.", "At Ba1, Ba2 and Ag, a coarser mesh of k-points may change the gradient by up to a quarter, or by 0.04 × 10²¹ V/m² where it is small.", "Where the asymmetry is near 1, Vzz's sign and axis say little."]}, "run_times": {"this_property": ["r²SCAN single point with electric field gradients, 2 runs (8 atoms): 19 s (672 k-points) and 41 s (1,456 k-points) on 16 vCPUs (AMD EPYC).", "r²SCAN single point (8 atoms, 336 k-points): 55 s on 4 vCPUs (AMD EPYC).", "Together these used 20 vCPU-minutes."]}}